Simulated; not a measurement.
{"reaction": "PH2(NMe2) → PH3 + MeN=CH2", "what": "β-Hydride elimination from NMe2 in (dimethylamino)phosphine, in the gas", "ligands": {"NMe2": "dimethylamido"}, "about": "Each species is calculated as one uncharged molecule in vacuum, in its lowest form found, whatever its form in a real solid, liquid or vapour. Molecules are chosen to fill series, and some have never been made.", "series": ["β-Hydride elimination from NMe2 in MH2(NMe2), in the gas", "β-Hydride elimination from X in PH2X, in the gas"], "method": {"program": "The DFT code, in Gaussian basis sets, with all electrons and scalar relativity (X2C).", "structures": "Shapes, conformers and spins were searched with the learned potential OrbMol-v2. The lowest few of each spin were then relaxed in PBE0-D3(BJ), which also gave the harmonic vibrations. That used x2c-TZVPPall on C and H, and the energies' basis on other atoms.", "energies": "Single points on those structures, each with a search for lower electronic states, in x2c-TZVPPall (quadruple zeta from K on) with added diffuse functions, and with no counterpoise correction. Open shells are unrestricted, and so is a singlet where that lowers it. Each species has the spin that is lowest in ωB97M-V, which is the main method. ωB97M(2) is a double hybrid.", "CCSD(T)": "On restricted Hartree–Fock orbitals, in x2c-TZVPPall, plus MP2's change on going to x2c-QZVPPall with added diffuse functions. Hf to Hg instead have cc-pwCVTZ-PP and cc-pwCVQZ-PP, with core potentials. The valence is correlated, with any shells just under it, and the rest is frozen. It isn't extrapolated to a complete basis.", "thermal_terms": "An ideal gas at 1 bar, of rigid rotors with PBE0-D3(BJ)'s unscaled harmonic vibrations. The entropy of modes under about 100 cm⁻¹ is damped by Grimme's formula. Only one conformer counts, so entropies and free energies of floppy molecules are rough. All the methods share these terms, and the spin–orbit shift.", "charges_and_bond_orders": "Intrinsic charges and spin populations come from the DFT code's own form of intrinsic atomic orbitals, and bond orders are Wiberg–Mayer indices in similar orbitals.", "spin_orbit_coupling": "Only degenerate radicals' first-order lowering is counted, from their PBE0 orbitals, or for a free atom from the DFT code's built-in PBE atom."}, "check_against_measurements": "This kind of step is unchecked, as the check had no such case. On 16 measured enthalpies of reductive elimination (of H2, CH4, SiH4 or a halogen, mostly from groups 13 and 14), ωB97M-V is off by a mean of 11 kJ/mol (3.7%), and passes the marks that were set beforehand.", "check_of_the_search": "Of 139 random reactions that were searched again, with 2.5 times the effort and other random starts, 0 of 263 species and 2 of 32 saddles came out over 4 kJ/mol lower. The largest fall in a barrier was 41 kJ/mol (13%). The reaction enthalpies moved by a mean of 0.1 kJ/mol (0.04%). That leaves out 1 whose repeat hadn't ended.", "products_less_reactants": {"enthalpy_at_298_K_kJ_per_mol": {"ωB97M-V": 79.8, "PBE0-D3(BJ)": 88.5, "r²SCAN-D4": 78.2, "ωB97M(2)": 79.8, "CCSD(T)": 73.7}, "agreement": "The 5 values agree on its sign. They span 15 kJ/mol, or 19% of ωB97M-V's.", "its_parts_kJ_per_mol": {"ωB97M-V electronic energy": 96.6, "spin–orbit shift": 0.0, "PBE0-D3(BJ) zero-point energy": -21.2, "heating to 298 K": 4.4}, "PBE0-D3(BJ)_entropy_at_298_K_J_per_mol_K": 149, "ωB97M-V_Gibbs_energy_at_1_bar_kJ_per_mol": {"298 K": 35, "500 K": 5, "700 K": -24}, "D3(BJ)_dispersion's_part_of_PBE0's_value_kJ_per_mol": 9.5}, "barrier": {"path": "One step, in the reactant's spin, in which a hydrogen moves from the ligand's β carbon to the centre, through a four-membered ring. No other mechanism was searched, and one may be faster.", "search": "It's the lowest found in 16 tries with the learned potential OrbMol-v2, refined in PBE0-D3(BJ). It was followed downhill to both sides in PBE0-D3(BJ) too.", "check_against_measurements": "This reaction counts as unchecked, as the check had too few cases like it. A check on 9 measured activation energies (of β-hydride elimination from alkyls of B, Al and Ga, and of the decay of SiH4, Si2H6 and GeH4) missed its marks, as only 5 gave a saddle in PBE0. With ωB97M-V added for such saddles, 9 of the same cases give one, and ωB97M-V is off by a mean of 10 kJ/mol (6.3%), and most on Si2H6, whose saddle lies under its products. Its changes between like molecules are 83% off, and too few are clear for a verdict.", "from_the_separate_reactants_to_the_saddle_without_tunnelling": {"enthalpy_at_298_K_kJ_per_mol": {"ωB97M-V": 331.0, "PBE0-D3(BJ)": 307.0, "r²SCAN-D4": 284.3, "ωB97M(2)": 327.3, "CCSD(T)": 307.7}, "agreement": "The 5 values agree on its sign. They span 47 kJ/mol, or 14% of ωB97M-V's.", "its_parts_kJ_per_mol": {"ωB97M-V electronic energy": 350.1, "spin–orbit shift": 0.0, "PBE0-D3(BJ) zero-point energy": -18.4, "heating to 298 K": -0.7}, "PBE0-D3(BJ)_entropy_at_298_K_J_per_mol_K": -4, "ωB97M-V_Gibbs_energy_at_1_bar_kJ_per_mol": {"298 K": 332, "500 K": 333, "700 K": 334}, "D3(BJ)_dispersion's_part_of_PBE0's_value_kJ_per_mol": 0.4}, "saddle_in_PBE0-D3(BJ)": {"imaginary_wavenumber_cm⁻¹": 1105, "breaking": [{"bond": "C–H", "length_Å": 1.289, "order": 0.54}, {"bond": "P–N", "length_Å": 2.433, "order": 0.6}], "forming": [{"bond": "P–H", "length_Å": 1.772, "order": 0.43}], "moving_hydrogen's_intrinsic_charge_e": 0.13, "centre's_intrinsic_charge_e": 0.1, "atoms_Å": "P 0.000 0.000 0.000; H -1.415 -0.002 0.363; H 0.068 1.373 0.331; C 2.311 0.768 -0.910; N 2.371 0.388 0.385; C 2.518 1.468 1.328; H 1.079 0.624 -1.260; H 2.493 1.819 -1.162; H 2.720 0.046 -1.620; H 2.028 2.403 1.024; H 2.148 1.170 2.309; H 3.589 1.681 1.433"}}, "rates": {"method": "Transition-state theory for this one path, with no tunnelling or recrossing. It's capped where the step or its reverse would outrun the collisions of hard spheres 5 Å across. It's the forward rate alone, in the high-pressure limit, so a small molecule at a reactor's pressure can be far slower, and a surface far faster. The rates aren't checked against measurements, and an error of 10 kJ/mol changes one 8-fold at 300 °C. The methods share their entropies, whose error can be tenfold too, and isn't in the spread.", "200 °C": {"log10_of_the_rate_per_s": {"ωB97M-V": -23.7, "PBE0-D3(BJ)": -21.1, "r²SCAN-D4": -18.6, "ωB97M(2)": -23.3, "CCSD(T)": -21.2}, "spread_across_methods_in_powers_of_ten": 5.1, "in_ωB97M-V": {"set_by": "the saddle", "ΔH_kJ_per_mol": 331, "log10_of_the_prefactor_of_exp(−ΔH/RT)_per_s": 12.8}}, "300 °C": {"log10_of_the_rate_per_s": {"ωB97M-V": -17.3, "PBE0-D3(BJ)": -15.1, "r²SCAN-D4": -13.0, "ωB97M(2)": -16.9, "CCSD(T)": -15.2}, "spread_across_methods_in_powers_of_ten": 4.2, "in_ωB97M-V": {"set_by": "the saddle", "ΔH_kJ_per_mol": 331, "log10_of_the_prefactor_of_exp(−ΔH/RT)_per_s": 12.9}}, "400 °C": {"log10_of_the_rate_per_s": {"ωB97M-V": -12.7, "PBE0-D3(BJ)": -10.9, "r²SCAN-D4": -9.1, "ωB97M(2)": -12.4, "CCSD(T)": -10.9}, "spread_across_methods_in_powers_of_ten": 3.6, "in_ωB97M-V": {"set_by": "the saddle", "ΔH_kJ_per_mol": 331, "log10_of_the_prefactor_of_exp(−ΔH/RT)_per_s": 13.0}}}, "species": [{"species": "PH2(NMe2)", "name": "(dimethylamino)phosphine", "formula": "C2H8NP", "spin": "singlet", "starts_relaxed": {"by the learned potential": 24, "by DFT, until clearly higher": 1}, "in_PBE0-D3(BJ)": {"bonds_to_the_centre": [{"ligand": "H", "count": 1, "distances_Å": {"P–H": 1.42}, "bond_order": 0.96, "relaxed_force_constant_N_per_m": 325, "ligand's_intrinsic_charge_e": -0.02}, {"ligand": "H", "count": 1, "distances_Å": {"P–H": 1.438}, "bond_order": 0.92, "relaxed_force_constant_N_per_m": 290, "ligand's_intrinsic_charge_e": -0.07}, {"ligand": "NMe2", "count": 1, "distances_Å": {"P–N": 1.702}, "bond_order": 0.96, "relaxed_force_constant_N_per_m": 364, "ligand's_intrinsic_charge_e": -0.26}], "angles_degrees": {"H–P–H": [92], "H–P–N": [98, 103]}, "centre's_charge_e": {"intrinsic": 0.35, "Bader": 1.74}, "dipole_moment_D": 1.39, "highest_filled_level_eV": -6.6, "orbital_gap_eV": 6.32, "zero_point_energy_kJ_per_mol": 263.2, "entropy_at_298_K_J_per_mol_K": 321, "strongest_harmonic_infrared_bands_[cm⁻¹,km/mol]": [[901, 78], [2263, 139], [2386, 73], [2973, 149], [3064, 72]], "atoms_Å": "P 0.000 0.000 0.000; H -0.237 -0.402 1.341; H -0.389 1.356 0.283; C 2.376 0.231 -1.187; N 1.698 0.077 0.083; C 2.318 0.820 1.155; H 1.877 -0.369 -1.948; H 2.404 1.274 -1.535; H 3.409 -0.118 -1.097; H 2.216 1.909 1.027; H 1.866 0.547 2.108; H 3.385 0.583 1.202"}}, {"species": "PH3", "name": "phosphine", "formula": "H3P", "spin": "singlet", "starts_relaxed": {"by the learned potential": 16, "by DFT, until clearly higher": 3}, "in_PBE0-D3(BJ)": {"bonds_to_the_centre": [{"ligand": "H", "count": 3, "distances_Å": {"P–H": 1.419}, "bond_order": 1.0, "relaxed_force_constant_N_per_m": 334, "ligand's_intrinsic_charge_e": 0.01}], "angles_degrees": {"H–P–H": [93]}, "centre's_charge_e": {"intrinsic": -0.03, "Bader": 1.5}, "dipole_moment_D": 0.63, "highest_filled_level_eV": -7.89, "orbital_gap_eV": 7.65, "zero_point_energy_kJ_per_mol": 62.8, "entropy_at_298_K_J_per_mol_K": 210, "strongest_harmonic_infrared_bands_[cm⁻¹,km/mol]": [[1002, 17], [1131, 22], [2407, 29], [2418, 100]], "atoms_Å": "P 0.000 0.000 0.000; H 1.240 -0.593 -0.353; H 0.581 1.280 0.195; H 0.134 -0.353 1.368"}}, {"species": "MeN=CH2", "name": "N-methylmethanimine", "formula": "C2H5N", "smiles": "C=NC", "spin": "singlet"}], "run_times": ["search over shapes, conformers and spins, with the learned potential OrbMol-v2, 3 runs (4 to 12 atoms): 12 to 23 s each on 4 vCPUs (AMD EPYC).", "PBE0-D3(BJ) relaxations and vibrations, in the DFT code, 3 runs (4 to 12 atoms): 8 to 84 s each on 4 vCPUs (AMD EPYC).", "single points in four functionals, with PBE0's charges and bond orders, in the DFT code, 4 runs (4 to 12 atoms): 10 to 109 s each on 4 vCPUs (AMD EPYC).", "CCSD(T) in a triple-zeta basis, and MP2 in a quadruple-zeta one, in the DFT code, 3 runs (8 to 12 atoms): 6 to 41 s each on 8 vCPUs (AMD EPYC).", "CCSD(T) in a triple-zeta basis, and MP2 in a quadruple-zeta one, in the DFT code (4 atoms): 3 s on 4 vCPUs (AMD EPYC).", "search for the saddle point, with the learned potential OrbMol-v2 (12 atoms): 122 s on 4 vCPUs (AMD EPYC).", "PBE0-D3(BJ) saddle search and vibrations, in the DFT code (12 atoms): 148 s on 4 vCPUs (AMD EPYC)."]}